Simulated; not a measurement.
{"step": "Ru(PhEt)(chd)* → Ru(PhEt)* + chd*", "covered_by": "NH*, 12 in the cell, or 7.5 a nm²", "abbreviations": {"PhEt": "ethylbenzene, C8H10", "chd": "1,3-cyclohexadiene, C6H8"}, "face": "Ru(0001)", "about": "Part of a network of reactions for the thermal atomic layer deposition of Ru on itself. The slab was cut from the crystal at rev-vdW-DF2's lattice (a = 2.711, c = 4.276 Å), and is 6.4 Å thick, with its lowest 50% of atoms held. In rev-vdW-DF2's tests of this slab with Cl, CO and an adatom, a finer k-mesh than the energies' moved an energy of adsorption by up to 0.01 eV (0.5%), a wider cell (where the site was the same) by 0.01 eV (0.6%), and more held layers by 0.07 eV (3.3%), where the percentages are of those energies' mean size.", "method": "Plane-wave PAW DFT in our DFT code. rev-vdW-DF2 made the structures and vibrations, from starts that learned potentials proposed, and r²SCAN+rVV10, optB88-vdW and RPBE are single points on those structures. optB88-vdW is close kin to rev-vdW-DF2, so their agreement shows little. RPBE has no dispersion, so it binds large fragments too weakly, to the slab and to each other. A star marks what is adsorbed. Energies are electronic, with no zero-point energy unless they say so. PET-MAD ran with D3 dispersion. The slab is Ru100, with its lowest 50 atoms held, in a cell of 1.59 nm² by 27.5 Å, with a dipole correction. Its k-mesh is 2×2 shifted for structures and 3×3 shifted for energies, which are extrapolated from a Gaussian smearing of 0.2 eV. Each energy had a search for lower electronic states. rev-vdW-DF2's also tested for a magnet, and the other methods have spin only where it found one. In a bond or a structure the slab's atoms are marked (s) and the layer's (l), and z is from the slab's highest atom under the layer alone. Atoms count as bonded within 1.22 times the sum of their covalent radii plus 0.1 Å, and hollows of different stacking aren't told apart. Wavenumbers are with the slab held still, so by the reduced mass the stretch of a bond to one of its atoms is too low, by up to about half where that atom is much the lighter. The layer is held still too, so the stretch of a heavy atom's bond to one of its light atoms can be several times too low. The layer's copies are spectators, and whatever the equation names is added to them. Every structure has that same count, which stay whole on the slab but are arranged anew, and its energy is taken against the layer alone, as its own search arranged it, which needn't be the lowest way. What is added can squeeze the spectators into the rest of a small cell, which can cost more than on a wide face at this coverage. Only a metal atom that is added, bare or in a complex, may bond to spectators, and not if one of its ligands is their like. Any other bond to one counts as another species, and so as another step. Whether such a layer would form, or last at a process's temperature, isn't tested here. Each reactant and product is at its lowest found, in a cell of its own with the whole layer. But Ru(PhEt)(chd)* was sought by landing the free molecule, so a lower form may lie behind a barrier. A path may pass through such a form, and the values still count from the given one.", "the_layer_alone_in_rev-vdW-DF2": {"copies_by_their_bonds": {"N to 3 Ru": 12}}, "search": "The learned potential PET-MAD began 64 scans, tried tops in 64 further arrangements of the spectators, and refined the lowest. DFT tried 4 of its lowest paths, and a lower one may exist. Moves between sites, of the spectators too, are taken to be faster than the step.", "known_errors": ["Against 15 barriers of small molecules on Ru, Rh, Ir and NiAl, derived from measurements (three are those of functionals that match molecular beams, one of them RPBE), the mean absolute error was 0.41 eV (46% of the mean size) in rev-vdW-DF2, 0.50 (55%) in r²SCAN+rVV10, 0.35 (39%) in optB88-vdW and 0.16 (18%) in RPBE. On average rev-vdW-DF2 put the 7 from the gas 0.56 eV (77%) too low, the 5 splittings on the surface 0.29 eV (31%) too low and the 3 recombinations 0.28 eV (22%) too high. In rev-vdW-DF2, 29 differences between them of over 0.2 eV (0.87 on average) were 58% off, and 86% had the right sign. So rev-vdW-DF2 missed our pass mark (0.2 eV and 25%, with differences under 50% off and 85% right in sign). RPBE met it. Trends between faces are barely tested. No measured case had a halogen, a precursor or a large ligand, or was on Mo or a silicide.", "In all 26 whole reactions that were checked against tabulated enthalpies (of metal halides, carbonyls and RuO₄), all four methods put the way from the gaseous precursor to the film too far uphill, by a mean 1.6 to 1.9 eV a molecule (47% to 57% of the mean size). Their spread doesn't show this error, and how it's shared among the steps is unknown.", "That check is of clean faces. Among spectators only two values were checked, water's binding among O on Ru and CO's barrier to burning among O on Rh (with 0.44 of a layer, against the measured 0.5), and the mean absolute error was 0.18 eV (20% of the mean size) in rev-vdW-DF2, 0.33 (37%) in r²SCAN+rVV10, 0.18 (21%) in optB88-vdW and 0.27 (30%) in RPBE. These are too few for a pass.", "A lower arrangement may exist. A fragment that is no step's reactant has seldom had such a start.", "Of 161 random states and tops on covered faces, a search twice as long from another seed found one lower by over 0.1 eV for 29 (18%), by 1.12 eV at most, and only a higher one for 25. It found one for 1 of the 2 that had none.", "In 14 random cases with no spin in the narrower cells, VASP's r²SCAN+rVV10 gave the saddles' heights over their two ends within 0.008 eV of this program's on average (1.0% of their mean size), and 0.04 eV at worst."], "outcome": "The top is a saddle that was converged on DFT's forces, with a negative curvature along its mode. DFT relaxations from its two sides gave the structures before and after it. Those could stop at 0.05 eV/Å, so either may be a shelf and no true minimum. It's the highest point of a path of several stages, not all of which DFT followed.", "top_above_the_reactants_eV": {"covered": {"r²SCAN+rVV10": 2.11, "optB88-vdW": 2.04, "RPBE": 3.18}}, "top_above_the_free_molecule_eV": {"covered": {"r²SCAN+rVV10": 0.89, "optB88-vdW": 0.82, "RPBE": 3.54, "signs": "agree"}}, "rates": {"about": "By transition-state theory, at kT/h over the highest in free energy of the top and the two sides, with no tunnelling, diffusion or count of equivalent paths. Where two fragments meet, a constant is per site, and is to be multiplied by both coverages. The adsorbate's atoms vibrate harmonically on a rigid slab, with imaginary modes and those under 50 cm⁻¹ raised to that, which understates the entropy of what is loosely bound. They leave out the layer's own vibrations and the entropy of its arrangements. The products apart have no energy here, so no rise to them is counted.", "°C": [200, 300, 400], "forward": {"rev-vdW-DF2_zero_point_change_to_the_top_eV": -0.08, "rev-vdW-DF2_prefactor_over_the_top_at_300_°C_per_s": "2.3e+12", "log10_rate_constant_per_s": {"rev-vdW-DF2": [-9.8, -5.9, -3.1], "r²SCAN+rVV10": [-9.3, -5.4, -2.7], "optB88-vdW": [-8.5, -4.8, -2.2], "RPBE": [-20.7, -14.9, -10.8], "range": [12.2, 10.1, 8.6], "range_without_RPBE": [1.3, 1.1, 0.9]}}, "from_the_gas": {"about": "Of an ideal gas that is trapped at every collision, and then either leaves or takes this step, on 15 sites a nm². It assumes a free way to where the path begins, which may be a ready hole in the layer, so the real chance may be orders of magnitude lower.", "collisions_per_site_and_s_at_10_Pa": [4800.0, 4300.0, 4000.0], "log10_chance_per_collision_if_the_way_in_is_free": {"rev-vdW-DF2": [-18.2, -15.9, -14.2], "r²SCAN+rVV10": [-15.2, -13.4, -12.1], "optB88-vdW": [-14.4, -12.8, -11.6], "RPBE": [-43.4, -36.7, -31.9], "range": [29.0, 23.9, 20.3], "range_without_RPBE": [3.8, 3.1, 2.6]}}}, "in_rev-vdW-DF2": {"apart": {"Ru(PhEt)(chd)*": "it lies clear of the slab"}, "along_the_path": {"before": {"eV_against_the_top_on_the_structures_mesh": -0.01, "parting_Ru1–C32_Å": 2.29, "bonded": "Ru to 1 Ru; Ru to a spectator's N (×2)"}, "top": {"eV_against_the_top_on_the_structures_mesh": 0.0, "parting_Ru1–C32_Å": 2.49, "bonded": "Ru to 1 Ru; Ru to a spectator's N (×2)"}, "after": {"eV_against_the_top_on_the_structures_mesh": -1.46, "parting_Ru1–C32_Å": 4.28, "bonded": "Ru to 3 Ru; Ru to a spectator's N"}}, "at_the_top": {"bonds_to_the_slab_Å": {"Ru1–Ru(s)": [2.92]}, "own_bonds_Å": {"C2–C6": 1.52, "Ru1–C9": 2.32, "C6–C9": 1.51, "Ru1–C10": 2.21, "C9–C10": 1.43, "Ru1–C12": 2.17, "C10–C12": 1.42, "Ru1–C14": 2.19, "C12–C14": 1.43, "Ru1–C16": 2.23, "C14–C16": 1.41, "Ru1–C18": 2.26, "C9–C18": 1.42, "C16–C18": 1.43, "C20–C22": 1.44, "C22–C24": 1.36, "C24–C26": 1.5, "C26–C29": 1.54, "Ru1–C32": 2.49, "C20–C32": 1.38, "C29–C32": 1.52}, "bader_charge_e": 0.52, "bader_charges_e": {"Ru1": 0.82, "C2": 0.03, "C6": 0.05, "C9": -0.06, "C10": -0.09, "C12": -0.08, "C14": -0.08, "C16": -0.07, "C18": -0.08, "C20": -0.04, "C22": -0.05, "C24": -0.06, "C26": 0.05, "C29": 0.05, "C32": -0.14}, "work_function_eV": {"the_layer_alone": 3.21, "with_it": 2.91}, "wavenumbers_cm-1": "69i 49 60 70 76 83 92 115 122 125 133 156 170 198 232 246 258 286 310 327 345 375 409 452 490 497 523 557 576 588 639 721 743 747 754 786 804 823 843 877 886 908 911 929 947 965 969 980 998 1001 1019 1049 1057 1070 1087 1128 1135 1144 1147 1170 1212 1244 1276 1285 1297 1326 1332 1362 1381 1387 1392 1416 1422 1432 1436 1443 1452 1459 1480 1500 1572 2598 2850 2871 2873 2911 2939 2946 2949 3002 3008 3035 3038 3061 3076 3093 3095 3105 3118", "to_the_nearest_spectators_Å": ["Ru1–N(l) 2.13", "Ru1–N(l) 2.29", "H31–H(l) 1.93", "H13–H(l) 1.95", "H13–H(l) 2.00"]}}, "notes": ["Ru(PhEt)(chd)* is bound differently on the clean face (C to 1 Ru (×4)), so the two faces' values are of unlike states.", "The clean face's top is no saddle.", "The two faces' tops are bound in unlike ways, so their difference includes a change of path.", "In RPBE the reactant lies above the free molecule at this structure, so barriers and rates from that state mean little there."], "run_times": ["a search for a fragment's layers with the learned potential PET-MAD (162 atoms): 2,599 s on 16 vCPUs (AMD EPYC).", "anneals by molecular dynamics, and relaxations with a learned potential, and not DFT (124 atoms): 93 s on one shared H100.", "relaxations with a learned potential, and not DFT (124 atoms): 1 s on one shared H100.", "rev-vdW-DF2 relaxation of a slab in our DFT code, 4 runs (124 atoms): 105 to 121 s each on 16 vCPUs (AMD EPYC).", "rev-vdW-DF2 single point on a slab in our DFT code, with a search for lower electronic states, 3 runs (124 atoms): 66 to 900 s each on 16 vCPUs (AMD EPYC).", "a search for a fragment's poses with the learned potential PET-MAD (133 atoms): 677 s on 16 vCPUs (AMD EPYC).", "a search for a step's saddles with the learned potential PET-MAD, 2 runs (133 to 157 atoms): 5,981 to 12,539 s each on 16 vCPUs (AMD EPYC, Intel Xeon).", "a search for a fragment's poses among spectators with the learned potential PET-MAD (157 atoms): 668 s on 16 vCPUs (AMD EPYC).", "rev-vdW-DF2 search for a saddle and its ends in our DFT code, with the learned potential PET-MAD choosing the steps (157 atoms): 7,179 s on 16 vCPUs (AMD EPYC).", "r²SCAN+rVV10 single point on a slab in our DFT code, with a search for lower electronic states, 2 runs (124 to 157 atoms): 358 to 1,794 s each on 16 vCPUs (AMD EPYC, Intel Xeon).", "optB88-vdW single point on a slab in our DFT code, with a search for lower electronic states, 2 runs (124 to 157 atoms): 111 to 144 s each on 16 vCPUs (AMD EPYC).", "RPBE single point on a slab in our DFT code, with a search for lower electronic states, 2 runs (124 to 157 atoms): 78 to 265 s each on 16 vCPUs (AMD EPYC, Intel Xeon).", "a run of our DFT code that needed more memory (157 atoms): 1,356 s on 16 vCPUs (Intel Xeon).", "rev-vdW-DF2 single point on a slab in our DFT code, with a search for lower electronic states (157 atoms): 1,174 s on 32 vCPUs (Intel Xeon).", "rev-vdW-DF2 force constants of an adsorbate by finite differences in our DFT code, 6 runs (157 atoms): 1,481 to 3,184 s each on 16 vCPUs (AMD EPYC, Intel Xeon)."]}